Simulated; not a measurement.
{"formula": "La6PdAl2", "space_group": "P-62m", "property": "orbital make-up of the electronic states", "method": {"name": "r²SCAN, with Löwdin's projections of the states", "program": "our DFT code", "known_error": "In our tests on 61 crystals, our DFT code and VASP agreed within 0.05 eV on a centre and 1 point on a share nine times in ten, but another choice of orbitals often changes a share by 10 to 60% of itself, and typically moves a centre by 0.1 eV, or by 0.3 for an early metal's d and 0.7 for a metal's p."}, "notes": ["Our DFT code projects the states on free atoms' orbitals, made orthogonal by Löwdin's method, and our own script averages over energy, so counts and shares are approximate.", "A shell's centre is the mean energy of the middle 80% of its filled states, over all its element's atoms, and its marks are the means around their 10% and 90% points. Its count includes its share of the bonds, so a formally empty shell has one too.", "Energies are from the Fermi level, and states are counted down to −12 eV, or −17 for La 5d and Al 3p. A shell may have gaps between its marks, so its centre is a mean and needn't be a level. Weight in a distant band can pull a mark far out, and the centre too.", "Densities of states are of both spins, and are converged to about 5%, except beside narrow peaks and in dips. Those at the Fermi level are averaged over about 0.1 eV, so beside a steep edge they take in its tail.", "The rest of the states lies in shells that aren't named, such as most elements' outer s, or in no orbital, as between the atoms. Most metals' empty p shells aren't projected on, so their neighbours' counts and shares take in part of that weight.", "The d shell of La is wide enough to take in part of the neighbours' states, so its weight in the filled states and at the Fermi level can be too high.", "The f shell of La is empty in the free atom, so its count is mixed in from other states, and its weight in the filled states and at the Fermi level depends much on the projection."], "caution": "The crystal's structure or ground state is in some doubt; see the notes after the results.", "structure": {"cell": {"a": 8.984, "c": 3.928}, "sites": [["La", "3f", 0.4062, 0, 0], ["La", "3g", 0.7473, 0, 0.5], ["Pd", "1a", 0, 0, 0], ["Al", "2d", "1/3", "2/3", 0.5]], "relaxed_in": "r²SCAN", "starting_structure": "a calculated one from the Alexandria database"}, "values": {"filled_shells": {"La 5d": {"electrons_per_atom": 2.3, "centre_eV": -1.22, "lower_mark_eV": -3.8, "upper_mark_eV": -0.2}, "La 4f": {"electrons_per_atom": 0.1, "centre_eV": -0.99, "lower_mark_eV": -3.6, "upper_mark_eV": -0.1}, "Pd 4d": {"electrons_per_atom": 9.1, "centre_eV": -3.57, "lower_mark_eV": -3.8, "upper_mark_eV": -3.3}, "Al 3p": {"electrons_per_atom": 2.0, "centre_eV": -1.2, "lower_mark_eV": -2.3, "upper_mark_eV": -0.3}}, "states_at_the_fermi_level_per_eV_per_atom": 1.11, "mean_states_per_eV_per_atom_in_ranges_from_the_fermi_level": {"−1.5 to 0 eV": 1.01, "−0.3 to 0 eV": 1.24, "0 to 0.3 eV": 1.06, "0 to 1.5 eV": 1.2}, "shares_at_the_fermi_level_percent": {"La 5d": 67, "Al 3p": 13, "La 4f": 8, "Pd 4d": 1, "the rest": 11}, "states_at_the_fermi_level_per_eV_per_atom_of_its_element": {"La 5d": 1.11, "La 4f": 0.13, "Pd 4d": 0.096, "Al 3p": 0.66}}, "ground_state": {"method": "r²SCAN", "program": "our DFT code", "energy_above_hull_meV_per_atom": 57, "magnetic_order": "antiferromagnetic", "kind_of_order_is_decided_in_this_method": false}, "notes_on_the_results": {"notes": ["Within 1.5 eV of the Fermi level the density of states, per eV and atom and averaged over about 0.1 eV, is highest (1.57) at the upper end of that range. Within 1.5 eV of the Fermi level it is lowest (0.68) at −0.95 eV.", "The remaining notes are on the crystal's structure and ground state.", "The magnetic order is undecided, since the lowest states are too close to rank with confidence. Only some starts reach its moments, and DFT often gives such a metal moments that the real one lacks, so this one's may not be real.", "In its magnetic order, a distortion shifts atoms by up to 0.02 Å, which is averaged out in the structure that is given."]}, "run_times": {"this_property": ["Our DFT code, r²SCAN single point with density of states, 2 runs (18 atoms, 108 k-points, 680-point k-mesh for the density of states, spin-polarised): 5.6 to 6.5 min each on 16 vCPUs (AMD EPYC)."]}}